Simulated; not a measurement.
{"material": "amorphous SiO₂/largely crystalline HfO₂ with an oxide layer of 75% Y and 25% Ta", "family": "dipole layers between amorphous silica and largely crystalline hafnia", "design": {"dopant": "Y", "codopant": "Ta", "share": 25}, "added_cations_1e14_per_cm2": {"Ta": 1.81, "Y": 5.44}, "method": "Learned potentials made this structure. NEP89 quenched the two films, and PET-MAD relaxed them, and then, with every mass set to 25 u, melted the middle of the stack at 5000 K, held it at 3200 K for 4.5 ps, cooled it to 1400 K in 9 ps and then to 100 K, and relaxed it. r²SCAN at 500 eV (PAW, Γ point, dipole correction) then relaxed it for up to 12 steps, towards 0.12 eV/Å. Atoms tagged 0 stayed where the potentials put them, and those tagged 2 moved as one body. The undoped stacks' and crystalline oxides' values were calculated beforehand in the DFT code, with the same PAW files. A threshold shift is the vacuum step of a blank, which is the same stack with a layer of HfO₂, less this stack's.", "check_against_measurements": "This method missed its check: for six elements, differences between mean shifts were 0.32 V off, where 0.25 was allowed and predicting no change gives 0.44. That supports a large change's direction, and not its size. The other quantities are unchecked. Measured with Y alone, in other stacks: −0.14 V for 0.1 nm of its oxide, and −0.22 V for 0.7 nm (Zheng et al., IEEE Transactions on Electron Devices, 2022).", "limits": "There is no silicon channel, gate metal or fixed charge, and the layer was put at the interface by hand. The potentials have no explicit long-range electrostatics. PET-MAD's energies favour large dipoles more than r²SCAN's do, so it probably exaggerates differences between layers. The slab's free faces can set its gap. The melt's height is fixed by an assumed volume for each oxide, which the added thickness mostly repeats.", "note": "This is one small glass. Its step scatters from glass to glass by 0.6 to 1.2 V, depending on the layer, so only the mean of many is a prediction. A state's shares are as the DFT code divides it among the atoms, and another division would give other shares.", "zero_of_the_shifts": "The blank only adds HfO₂ to HfO₂, which should shift nothing, yet its vacuum step lies 0.26 ± 0.05 V from that of the stack with no layer, for an unknown cause. So the zero of these shifts is unsure by about that much, and those from the blank were mostly more negative than the measured ones. This layer's mean shift is negative from the blank and positive from the stack with no layer, so the calculation doesn't show which way it moves a threshold.", "threshold_shift_of_all_cells_V": {"mean": -0.205, "standard_error": 0.072, "cells": 128, "mean_from_the_stack_with_no_layer": 0.06}, "r2SCAN": {"vacuum_step_hafnia_less_silica_eV": -0.069, "slab_gap_eV": 4.335, "highest_filled_state_shares": {"Si": 0.0, "O": 0.94, "Hf": 0.04, "Y": 0.01, "Ta": 0.0}, "lowest_empty_state_shares": {"Si": 0.03, "O": 0.36, "Hf": 0.04, "Y": 0.04, "Ta": 0.53}, "threshold_shift_V": -0.327, "largest_force_left_eV_per_angstrom": 0.103, "dopants": {"Ta": {"effective_coordination_number": 5.55, "oxygen_bond_angstrom": 1.978, "share_of_its_oxygens_on_Si": 0.5, "share_of_its_oxygens_on_Hf": 0.5}, "Y": {"effective_coordination_number": 5.16, "oxygen_bond_angstrom": 2.271, "share_of_its_oxygens_on_Si": 0.5, "share_of_its_oxygens_on_Hf": 0.54}}, "Si_O_Si_bridges": 39, "oxygens_on_one_Si": 18, "O_O_bonds": 0}, "structure_from_the_learned_potentials": {"cell_angstrom": [10.5, 10.5, 30.0], "elements": "Si O O Si Si Si Si O O Si Si O Si O O O O O O Si O O Si O O O O Si O Si O Si O O O O O O Si O O O Si O Si O Si Si O Si O Si Si O O Si O O O O O O O Si O Si O O O O O O O O O O Hf O O O O O O Hf Hf O Hf Hf Hf Hf O Hf O O Hf Hf Hf O O O O O O Hf Hf O O O O O O O Hf O O Hf O O O O O Hf O Hf O O O O O O O Hf O Hf O Hf Hf O O O Hf O Hf Hf Y O O O O Ta Y Y O O Ta O Y Y O O O O O O Y O", "tags": "1110011111001010100011011001101010001010101110000111001010011011011101011112112112111111121112112111212211211121221112212111221212211211211122111111111111111111111111", "positions_angstrom": [[0.93, 9.45, 16.506], [3.992, 4.084, 10.734], [2.142, 10.298, 10.966], [3.596, 3.694, 6.413], [5.059, 10.08, 8.232], [9.058, 3.352, 11.676], [0.846, 2.232, 12.896], [7.841, 0.24, 11.169], [10.057, 2.06, 11.88], [1.339, 9.878, 12.304], [6.963, 6.134, 8.0], [6.933, 4.547, 8.29], [9.152, 9.954, 10.699], [4.485, 0.013, 5.022], [6.266, 8.503, 11.304], [4.47, 0.942, 7.536], [0.62, 9.267, 18.193], [0.477, 1.61, 7.679], [4.698, 9.013, 7.085], [1.615, 8.083, 6.871], [0.563, 6.091, 14.22], [10.368, 5.909, 9.122], [4.222, 6.594, 6.365], [10.151, 4.49, 11.239], [7.964, 3.397, 10.527], [10.227, 4.294, 7.022], [6.672, 10.283, 8.399], [3.508, 0.482, 10.454], [2.117, 2.967, 12.141], [5.058, 1.201, 6.019], [8.249, 3.569, 13.069], [3.952, 9.093, 5.621], [10.0, 0.108, 9.507], [4.401, 7.62, 5.085], [2.312, 8.982, 5.662], [0.42, 6.954, 6.799], [0.619, 0.579, 16.482], [8.428, 6.353, 7.297], [4.182, 3.1, 9.428], [5.656, 6.439, 7.108], [1.827, 8.535, 13.015], [4.059, 3.789, 7.96], [2.832, 4.444, 11.826], [3.182, 1.829, 9.619], [7.146, 3.211, 9.164], [4.502, 2.638, 5.568], [7.608, 0.792, 7.5], [0.862, 3.185, 7.497], [8.03, 2.126, 8.371], [7.448, 7.529, 10.713], [10.477, 8.433, 15.765], [0.696, 4.835, 10.004], [9.959, 5.845, 7.538], [2.048, 3.235, 6.396], [8.74, 8.448, 10.253], [10.395, 0.1, 7.933], [6.8, 6.936, 9.364], [1.39, 3.783, 8.923], [3.802, 5.15, 5.764], [4.247, 9.824, 9.576], [6.472, 1.46, 13.113], [8.996, 0.065, 7.071], [1.43, 0.728, 13.252], [7.302, 8.337, 14.657], [0.916, 9.347, 7.672], [7.16, 2.68, 13.902], [5.712, 2.59, 9.527], [8.63, 7.416, 14.255], [6.688, 1.162, 6.184], [1.857, 5.461, 10.954], [2.917, 7.122, 7.28], [8.108, 6.51, 11.739], [3.786, 0.025, 20.866], [1.357, 3.694, 20.322], [6.183, 2.282, 17.912], [6.843, 0.255, 24.978], [7.738, 2.857, 19.019], [1.067, 0.56, 20.57], [8.773, 6.032, 23.338], [3.593, 2.63, 17.933], [0.183, 4.616, 16.183], [10.037, 3.991, 22.596], [0.7, 2.497, 17.956], [2.609, 9.266, 19.697], [7.217, 5.823, 18.09], [4.708, 9.86, 13.461], [4.65, 1.48, 19.12], [3.839, 6.004, 17.887], [0.307, 2.385, 21.598], [5.371, 5.832, 23.847], [10.406, 5.832, 19.969], [5.651, 2.377, 22.137], [3.529, 6.254, 15.654], [3.684, 9.423, 23.806], [2.799, 1.421, 16.682], [10.449, 5.934, 22.035], [7.71, 7.61, 22.632], [4.196, 2.632, 20.737], [8.654, 1.196, 17.782], [6.547, 8.435, 21.064], [6.756, 4.833, 24.821], [2.244, 4.914, 17.431], [0.476, 7.532, 23.102], [5.603, 9.874, 23.787], [10.379, 0.799, 18.791], [5.502, 5.101, 17.144], [7.517, 2.698, 22.888], [6.215, 6.14, 22.05], [3.859, 5.38, 19.996], [3.554, 7.917, 21.364], [2.095, 2.495, 22.722], [9.208, 7.553, 21.211], [2.848, 0.566, 22.55], [6.169, 7.902, 23.958], [3.195, 7.761, 18.591], [5.112, 6.941, 20.569], [3.073, 0.214, 18.363], [6.489, 0.287, 22.17], [4.729, 4.118, 22.824], [4.535, 0.918, 15.767], [3.617, 6.563, 24.35], [2.997, 4.156, 21.443], [0.395, 3.025, 14.19], [7.121, 10.16, 20.262], [8.652, 9.289, 23.249], [9.996, 0.823, 22.693], [5.94, 10.27, 18.716], [9.008, 2.419, 24.927], [7.036, 4.609, 19.645], [1.944, 5.658, 22.315], [4.564, 1.309, 23.374], [0.507, 4.512, 18.414], [5.8, 3.528, 14.182], [8.285, 0.947, 23.808], [7.33, 9.033, 16.09], [10.317, 9.364, 21.957], [8.41, 4.074, 24.023], [6.58, 1.738, 20.348], [5.665, 7.0, 18.708], [9.429, 2.173, 20.096], [2.567, 7.69, 23.105], [1.562, 9.622, 22.854], [2.02, 4.791, 15.173], [9.78, 6.512, 15.791], [10.013, 7.16, 12.586], [0.961, 8.334, 20.499], [9.145, 9.831, 20.006], [0.086, 6.632, 17.718], [8.271, 7.5, 18.649], [6.21, 10.162, 12.25], [3.562, 8.312, 14.474], [6.688, 0.53, 16.624], [4.591, 0.897, 11.568], [7.853, 5.837, 16.125], [10.014, 7.669, 19.237], [7.824, 2.104, 15.253], [5.742, 5.485, 15.091], [4.263, 1.769, 13.772], [2.458, 9.421, 15.982], [5.871, 7.537, 14.457], [7.419, 9.517, 13.537], [2.8, 2.911, 15.193], [8.975, 4.108, 17.955], [3.19, 5.031, 13.271], [9.805, 2.574, 16.106], [10.256, 9.555, 11.917]]}, "structure_after_r2SCAN": {"cell_angstrom": [10.5, 10.5, 30.0], "elements": "Si O O Si Si Si Si O O Si Si O Si O O O O O O Si O O Si O O O O Si O Si O Si O O O O O O Si O O O Si O Si O Si Si O Si O Si Si O O Si O O O O O O O Si O Si O O O O O O O O O O Hf O O O O O O Hf Hf O Hf Hf Hf Hf O Hf O O Hf Hf Hf O O O O O O Hf Hf O O O O O O O Hf O O Hf O O O O O Hf O Hf O O O O O O O Hf O Hf O Hf Hf O O O Hf O Hf Hf Y O O O O Ta Y Y O O Ta O Y Y O O O O O O Y O", "tags": "1110011111001010100011011001101010001010101110000111001010011011011101011112112112111111121112112111212211211121221112212111221212211211211122111111111111111111111111", "positions_angstrom": [[1.255, 9.399, 16.608], [4.003, 4.112, 10.708], [2.235, 10.274, 10.995], [3.596, 3.694, 6.413], [5.059, 10.08, 8.232], [9.093, 3.339, 11.675], [0.883, 2.211, 12.893], [7.946, 0.267, 11.226], [10.079, 2.047, 11.896], [1.386, 9.853, 12.294], [6.963, 6.134, 8.0], [6.933, 4.547, 8.29], [9.212, 9.966, 10.655], [4.485, 0.013, 5.022], [6.378, 8.523, 11.319], [4.47, 0.942, 7.536], [0.994, 9.238, 18.306], [0.477, 1.61, 7.679], [4.698, 9.013, 7.085], [1.615, 8.083, 6.871], [0.872, 6.145, 14.355], [10.388, 5.911, 9.116], [4.222, 6.594, 6.365], [10.181, 4.462, 11.22], [7.983, 3.404, 10.538], [10.227, 4.294, 7.022], [6.672, 10.283, 8.399], [3.608, 0.477, 10.53], [2.113, 2.955, 12.092], [5.058, 1.201, 6.019], [8.327, 3.593, 13.085], [3.952, 9.093, 5.621], [10.078, 0.187, 9.517], [4.401, 7.62, 5.085], [2.312, 8.982, 5.662], [0.42, 6.954, 6.799], [1.031, 0.54, 16.612], [8.428, 6.353, 7.297], [4.205, 3.103, 9.434], [5.656, 6.439, 7.108], [1.877, 8.516, 13.024], [4.059, 3.789, 7.96], [2.845, 4.416, 11.817], [3.251, 1.812, 9.683], [7.163, 3.22, 9.175], [4.502, 2.638, 5.568], [7.608, 0.792, 7.5], [0.862, 3.185, 7.497], [8.03, 2.126, 8.371], [7.58, 7.608, 10.65], [10.644, 8.484, 15.932], [0.71, 4.841, 10.004], [9.959, 5.845, 7.538], [2.048, 3.235, 6.396], [8.685, 8.604, 9.97], [10.395, 0.1, 7.933], [6.842, 6.876, 9.409], [1.39, 3.783, 8.923], [3.802, 5.15, 5.764], [4.304, 9.827, 9.603], [6.647, 1.424, 13.242], [8.996, 0.065, 7.071], [1.416, 0.691, 13.239], [7.55, 8.316, 14.701], [0.916, 9.347, 7.672], [7.35, 2.659, 14.005], [5.734, 2.592, 9.537], [8.892, 7.393, 14.355], [6.688, 1.162, 6.184], [1.866, 5.466, 10.97], [2.917, 7.122, 7.28], [8.409, 6.734, 11.688], [4.201, -0.002, 20.973], [1.778, 3.684, 20.443], [6.559, 2.282, 18.04], [7.282, 0.245, 25.1], [8.132, 2.836, 19.136], [1.484, 0.572, 20.653], [9.212, 6.021, 23.46], [3.983, 2.71, 18.159], [0.518, 4.602, 16.283], [10.476, 3.981, 22.719], [1.127, 2.487, 18.022], [3.006, 9.261, 19.797], [7.586, 5.81, 18.23], [4.903, 9.836, 13.606], [5.046, 1.47, 19.263], [4.198, 5.947, 18.089], [0.734, 2.376, 21.71], [5.81, 5.821, 23.97], [10.85, 5.835, 20.088], [6.083, 2.379, 22.273], [3.881, 6.157, 15.666], [4.122, 9.412, 23.928], [3.091, 1.581, 16.921], [10.887, 5.923, 22.166], [8.148, 7.599, 22.754], [4.611, 2.598, 20.892], [9.042, 1.194, 17.882], [6.966, 8.43, 21.196], [7.194, 4.822, 24.944], [2.587, 4.936, 17.557], [0.914, 7.522, 23.224], [6.042, 9.864, 23.91], [10.769, 0.786, 18.896], [5.857, 5.104, 17.306], [7.956, 2.688, 23.01], [6.65, 6.126, 22.173], [4.279, 5.36, 20.133], [3.984, 7.895, 21.487], [2.534, 2.484, 22.845], [9.637, 7.542, 21.334], [3.286, 0.556, 22.673], [6.608, 7.892, 24.08], [3.575, 7.738, 18.718], [5.548, 6.937, 20.712], [3.451, 0.227, 18.457], [6.927, 0.277, 22.293], [5.168, 4.108, 22.947], [4.8, 0.98, 15.953], [4.055, 6.553, 24.472], [3.413, 4.129, 21.584], [0.503, 2.988, 14.215], [7.529, 10.147, 20.379], [9.09, 9.278, 23.371], [10.434, 0.813, 22.815], [6.338, 10.265, 18.836], [9.447, 2.408, 25.05], [7.416, 4.587, 19.776], [2.383, 5.647, 22.438], [5.002, 1.299, 23.496], [0.869, 4.507, 18.52], [5.989, 3.487, 14.344], [8.724, 0.937, 23.931], [7.564, 9.048, 16.113], [10.75, 9.355, 22.095], [8.848, 4.064, 24.145], [6.996, 1.725, 20.47], [6.059, 7.004, 18.849], [9.856, 2.193, 20.193], [3.005, 7.68, 23.228], [2.001, 9.611, 22.976], [2.323, 4.821, 15.234], [10.085, 6.528, 15.915], [10.29, 7.162, 12.695], [1.362, 8.343, 20.607], [9.547, 9.844, 20.133], [0.45, 6.614, 17.819], [8.66, 7.477, 18.801], [6.366, 10.142, 12.326], [3.772, 8.181, 14.461], [6.992, 0.533, 16.729], [4.684, 0.846, 11.669], [8.183, 5.822, 16.258], [10.415, 7.655, 19.355], [8.107, 2.121, 15.325], [6.094, 5.456, 15.247], [4.472, 1.718, 13.953], [2.73, 9.156, 16.028], [6.146, 7.475, 14.5], [7.625, 9.456, 13.535], [2.996, 2.904, 15.3], [9.345, 4.1, 18.068], [3.247, 4.98, 13.256], [10.125, 2.56, 16.195], [10.329, 9.461, 11.825]]}, "run_times": ["melt and quench of 2 cells with the learned potential PET-MAD, 64 runs (166 atoms): 3,038 to 5,411 s each on 4 vCPUs (AMD EPYC).", "r²SCAN relaxation, 128 runs (166 atoms): 117 to 782 s each on 16 vCPUs (AMD EPYC, Intel Xeon).", "HSE06 single point, 4 runs (166 atoms): 373 to 841 s each on 16 vCPUs (AMD EPYC, Intel Xeon)."]}